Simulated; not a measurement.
{"formula": "Mg3CrN4", "space_group": "Pmn2_1", "property": "large polarons", "method": {"name": "r²SCAN, by Fröhlich's model and Feynman's solution of it, from the band masses, the Born charges and the vibrations at Γ", "program": "dft", "known_error": "In our tests on six simple semiconductors and halides, the electrons' coupling lay within 20% of the value that follows from measurements in five (listed by Devreese, arXiv:cond-mat/0004497) and was half of it in CuCl (whose measured phonon we took from memory), and holes, edges of d or f bands and compounds of Pb, Bi or Po weren't tested."}, "notes": ["Masses are in electron masses, at the polar phonons' energy from each band edge, and α is the Fröhlich coupling. The model leaves out short-range forces, which can trap a carrier whatever its α.", "Here k is in the reciprocal vectors of the cell that is given.", "The remaining notes are on the crystal's structure and ground state.", "The gap in r²SCAN is typically 20 to 30% too narrow, by our tests."], "structure": {"cell": {"a": 6.556, "b": 5.678, "c": 5.147}, "sites": [["Mg", "2a", 0, 0.1525, 0], ["Mg", "4b", 0.247, 0.3282, 0.4983], ["Cr", "2a", 0, 0.8259, 0.4885], ["N", "2a", 0, 0.1176, 0.5916], ["N", "2a", 0, 0.8214, 0.1561], ["N", "4b", 0.2215, 0.6821, 0.5934]], "relaxed_in": "r²SCAN", "starting_structure": "a calculated one from the Alexandria database"}, "values": {"electron_frohlich_coupling": null, "electron_polaron_binding_meV": null, "electron_polaron_mass_m_e": null, "hole_frohlich_coupling": null, "hole_polaron_binding_meV": null, "hole_polaron_mass_m_e": null, "mean_longitudinal_polar_phonon_meV": 83}, "ground_state": {"method": "r²SCAN", "program": "dft", "energy_above_hull_meV_per_atom": 0, "magnetic_order": "none"}, "notes_on_the_results": {"notes": ["ε∞ is 5.43 and ε₀ is 11.0, and 1/ε∞ − 1/ε₀, as a mean over directions, is 0.0926. The longitudinal polar modes that screen most lie between 51 and 112 meV.", "Electrons, at the zone-boundary point k = (0.5, 0.5, 0.5): the conductivity mass is 2.9, and α uses ⟨√m⟩² = 3.4, over 2 bands. Summed over the polar modes, α is 2.21, and with a mean phonon of 83 meV the length √(ħ/2mω) is 3.7 Å. The polaron is bound by 189 meV, and its mass is 4.8. With the band's anisotropy, the coupling is taken to add to the polaron's mass as α = 2.44 would in a round band. The bands' mixing, which is left out, would make the polaron heavier. By direction and band, the masses run from about 1.8 to 16 or more, so one mass stands for them only roughly. So heavy a carrier, with so short a length, may really be a small polaron, which this model doesn't describe. None of these numbers for the electrons counts as a value, since in r²SCAN another valley at the zone-boundary point k = (0.5, 0, 0.5), or a flat stretch of the band, lies within 0.05 eV of their edge, and the model leaves that out.", "Holes, at the zone-boundary point k = (0, 0.5, 0): the conductivity mass is 1.5, and α uses ⟨√m⟩² = 1.6. Summed over the polar modes, α is 1.52, and with a mean phonon of 83 meV the length √(ħ/2mω) is 5.4 Å. That is only a few atomic spacings, so the model's values are rough. The polaron is bound by 129 meV, and its mass is 2.1. None of these numbers for the holes counts as a value, since in r²SCAN another valley at a point near k = (0, 0, 0.36), or a flat stretch of the band, lies within 0.05 eV of their edge, and the model leaves that out."]}, "run_times": {"this_property": ["r²SCAN DFPT Γ-point phonons, permittivity and Born charges with their ground state (16 atoms, 72 k-points, further k-points of its own for the field's response): 35 s on 16 vCPUs (AMD EPYC).", "r²SCAN single point with band energies, 7 runs (16 atoms, 48 k-points): from 10 s (bands at 10 k-points) to 20 s (bands at 56 k-points) on 4 vCPUs (AMD EPYC), summing to 1.7 min.", "Together these used 16 vCPU-minutes."]}}